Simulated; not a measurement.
{"series": "Core levels of the products of the adsorption of the compounds MF3 on bare RuAl(110)", "what_changes": "the central atom M", "about": "These values are gathered from the members' own records, and the series may have further members that aren't given here. A pair of members is compared in the methods that have both. The methods disagree on it if two put it in opposite orders, each by more than any stated margin, and it's otherwise too close to tell if one is within that margin. Signs are counted likewise. A percentage is null where the mean size is within the margin. Agreement between methods doesn't show that they're right.", "quantities": [{"quantity": "F 1s binding energy from the Fermi level, in eV", "methods_and_checks": ["Plane-wave PAW DFT in VASP 6.6.1, as the difference of total energies with and without a core hole, corrected on a surface for the hole's periodic images. Each functional takes the same structure, which r²SCAN+rVV10 in our DFT code relaxed, mostly from a learned potential's proposal. Each element's binding energies are tied to one measured line, so the functionals' agreement on their size shows little, and it's their changes between members that test them. The runs have a frozen core, and on our test molecules r²SCAN's 2p shifts of Al, Si, P and S were on average 6 to 7% larger than all-electron PySCF's, by up to 0.6 eV, and some metals' were off by as large a share or more. A small shift whose initial- and final-state parts nearly cancel can be off by a larger one. A member with unlike atoms of an element gives the sort that its note names. Unless the quantity names an element, that atom can be of another element from one member to the next, as the one that binds comes first. Outside metals each face has its own zero, its vacuum level, so a change of binding energy between faces includes that of their potentials, and spectra wouldn't show it as it stands. Members can differ in their site and coverage, and their own records have the known errors."], "members": [{"member": "NF3", "note": "1s of F, bonded to Al and 2 Ru of the surface; its sort is unchecked against measurements", "r²SCAN": 684.38, "RPBE": 684.3, "PBEsol": 684.4}, {"member": "ClF3", "note": "1s of F, bonded to Al of the surface; its sort is unchecked against measurements", "r²SCAN": 684.12, "RPBE": 684.06, "PBEsol": 684.16}], "agreement": {"margin": 0.1, "all methods": {"on_each_member's_sign": {"agree": 2, "disagree": 0}, "on_each_pair's_order": {"agree": 1, "disagree": 0}}, "RPBE against r²SCAN": {"on_each_member's_sign": {"agree": 2, "disagree": 0}, "on_each_pair's_order": {"agree": 1, "disagree": 0}, "mean_difference": -0.07, "mean_absolute_difference_as_percent_of_the_mean_size": 0.0, "mean_absolute_difference_in_changes_between_members_as_percent_of_their_mean_size": 7.7}, "PBEsol against r²SCAN": {"on_each_member's_sign": {"agree": 2, "disagree": 0}, "on_each_pair's_order": {"agree": 1, "disagree": 0}, "mean_difference": 0.03, "mean_absolute_difference_as_percent_of_the_mean_size": 0.0, "mean_absolute_difference_in_changes_between_members_as_percent_of_their_mean_size": 7.7}}}, {"quantity": "shift of the named atom's line from the free molecule's, in eV", "methods_and_checks": ["Plane-wave PAW DFT in VASP 6.6.1, as the difference of total energies with and without a core hole, corrected on a surface for the hole's periodic images. Each functional takes the same structure, which r²SCAN+rVV10 in our DFT code relaxed, mostly from a learned potential's proposal. Each element's binding energies are tied to one measured line, so the functionals' agreement on their size shows little, and it's their changes between members that test them. The runs have a frozen core, and on our test molecules r²SCAN's 2p shifts of Al, Si, P and S were on average 6 to 7% larger than all-electron PySCF's, by up to 0.6 eV, and some metals' were off by as large a share or more. A small shift whose initial- and final-state parts nearly cancel can be off by a larger one. A member with unlike atoms of an element gives the sort that its note names. Unless the quantity names an element, that atom can be of another element from one member to the next, as the one that binds comes first. Outside metals each face has its own zero, its vacuum level, so a change of binding energy between faces includes that of their potentials, and spectra wouldn't show it as it stands. Members can differ in their site and coverage, and their own records have the known errors."], "members": [{"member": "NF3", "note": "1s of F, bonded to Al and 2 Ru of the surface; counted from free NF3's F bonded to N; its sort is unchecked against measurements", "r²SCAN": -5.67, "RPBE": -5.72, "PBEsol": -5.57}, {"member": "ClF3", "note": "2p3/2 of Cl, bonded to Al and 2 Ru of the surface; counted from free ClF3's Cl bonded to 3 F; its sort is unchecked against measurements", "r²SCAN": -9.25, "RPBE": -9.06, "PBEsol": -8.89}], "agreement": {"margin": 0.1, "all methods": {"on_each_member's_sign": {"agree": 2, "disagree": 0}, "on_each_pair's_order": {"agree": 1, "disagree": 0}}, "RPBE against r²SCAN": {"on_each_member's_sign": {"agree": 2, "disagree": 0}, "on_each_pair's_order": {"agree": 1, "disagree": 0}, "mean_difference": 0.07, "mean_absolute_difference_as_percent_of_the_mean_size": 1.6, "mean_absolute_difference_in_changes_between_members_as_percent_of_their_mean_size": 6.7}, "PBEsol against r²SCAN": {"on_each_member's_sign": {"agree": 2, "disagree": 0}, "on_each_pair's_order": {"agree": 1, "disagree": 0}, "mean_difference": 0.23, "mean_absolute_difference_as_percent_of_the_mean_size": 3.1, "mean_absolute_difference_in_changes_between_members_as_percent_of_their_mean_size": 7.3}}}, {"quantity": "shift from the substrate's own line, of a surface atom that the species has changed, in eV", "methods_and_checks": ["Plane-wave PAW DFT in VASP 6.6.1, as the difference of total energies with and without a core hole, corrected on a surface for the hole's periodic images. Each functional takes the same structure, which r²SCAN+rVV10 in our DFT code relaxed, mostly from a learned potential's proposal. Each element's binding energies are tied to one measured line, so the functionals' agreement on their size shows little, and it's their changes between members that test them. The runs have a frozen core, and on our test molecules r²SCAN's 2p shifts of Al, Si, P and S were on average 6 to 7% larger than all-electron PySCF's, by up to 0.6 eV, and some metals' were off by as large a share or more. A small shift whose initial- and final-state parts nearly cancel can be off by a larger one. A member with unlike atoms of an element gives the sort that its note names. Unless the quantity names an element, that atom can be of another element from one member to the next, as the one that binds comes first. Outside metals each face has its own zero, its vacuum level, so a change of binding energy between faces includes that of their potentials, and spectra wouldn't show it as it stands. Members can differ in their site and coverage, and their own records have the known errors."], "members": [{"member": "NF3", "note": "3d5/2 of surface Ru bonded to 6 Al and 4 Ru, and to N of the species; its sort is unchecked against measurements", "r²SCAN": 0.66, "RPBE": 0.61, "PBEsol": 0.61}, {"member": "ClF3", "note": "3d5/2 of surface Ru bonded to 6 Al and 4 Ru, and to F of the species; its sort is unchecked against measurements", "r²SCAN": -0.19, "RPBE": -0.19, "PBEsol": -0.17}], "agreement": {"margin": 0.1, "all methods": {"on_each_member's_sign": {"agree": 2, "disagree": 0}, "on_each_pair's_order": {"agree": 1, "disagree": 0}}, "RPBE against r²SCAN": {"on_each_member's_sign": {"agree": 2, "disagree": 0}, "on_each_pair's_order": {"agree": 1, "disagree": 0}, "mean_difference": -0.025, "mean_absolute_difference_as_percent_of_the_mean_size": 5.9, "mean_absolute_difference_in_changes_between_members_as_percent_of_their_mean_size": 5.9}, "PBEsol against r²SCAN": {"on_each_member's_sign": {"agree": 2, "disagree": 0}, "on_each_pair's_order": {"agree": 1, "disagree": 0}, "mean_difference": -0.015, "mean_absolute_difference_as_percent_of_the_mean_size": 8.2, "mean_absolute_difference_in_changes_between_members_as_percent_of_their_mean_size": 8.2}}}]}